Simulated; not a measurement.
{"formula": "Ba2LaTaO6", "space_group": "R-3", "property": "relaxed structure and formation energy", "method": {"name": "r²SCAN", "program": "dft", "known_error": "On oxides and halides in our tests, it missed measured formation enthalpies by 0.07 eV per atom and volumes by 1% on average. Its competing phases and elements may have used one too. Put on one zero, their energies agreed within 0.13 meV per atom in nine of ten, but about one magnetic run in fifty ended in another state."}, "notes": ["A learned potential took the relaxation's first steps, and DFT finished it. No distortion of lower symmetry was looked for, except any that an order of spins or orbitals brings, so the crystal may be unstable against one.", "The values with spin–orbit coupling rest on a further run, with no atom moved. All the others leave it out.", "The hull is built from a list of measured and predicted phases of these elements, in the same method. Most of those were relaxed by a learned potential and then loosely by DFT, which in a few left the potential's cell as it was.", "In our tests the cohesive energies of 22 transition metals missed by 0.4 eV per atom on average, and a compound carries its elements' errors in proportion.", "Through its 9 O, Ba shares faces with 1 La and 1 Ta, edges with 6 Ba, 3 La and 3 Ta, and corners with 6 Ba. Through its 6 O, La shares faces with 2 Ba, edges with 6 Ba, and corners with 6 Ta. Through its 6 O, Ta shares faces with 2 Ba, edges with 6 Ba, and corners with 6 La.", "The formation energy is relative to bcc Ba, double hcp La, bcc Ta and O₂ molecules.", "In a wide-gap oxide of Ti, V, Nb, Ta, Mo or W, the gap in r²SCAN is typically 0 to 15% below the measured edge of absorption, by our tests."], "values": {"formation_energy_eV_per_atom": -3.376, "energy_above_hull_meV_per_atom": 0, "cohesive_energy_eV_per_atom": 6.68, "band_gap_eV": 4.21, "gap_is_direct": false, "least_direct_gap_eV": 4.29, "density_g_per_cm3": 7.08, "volume_Å3_per_atom": 16.2, "magnetic_order": "none", "formation_energy_with_spin_orbit_eV_per_atom": -3.375, "band_gap_with_spin_orbit_eV": 4.17, "least_direct_gap_with_spin_orbit_eV": 4.28, "dimensions_of_bonding": 3, "is_polar": false, "nearest_neighbours_Å": {"Ta–O": 2.0, "La–O": 2.39, "Ba–O": 2.72}, "neighbours": {"Ba": "9 O (3 at 2.72, 3 at 3.00 and 3 at 3.14 Å) [3 more O at 3.45 Å]", "La": "6 O at 2.39 Å [LaO₆ octahedron]", "Ta": "6 O at 2.00 Å [TaO₆ octahedron]", "O": "1 Ta at 2.00 Å, 1 La at 2.39 Å and 3 Ba (1 at 2.72, 1 at 3.00 and 1 at 3.14 Å)"}, "shortest_distances_of_other_pairs_Å": {"Ba–Ta": 3.67, "Ba–La": 3.74}, "lowest_mixture_of_other_formulas": [{"formula": "Ba4Ta2O9", "space_group": "P6_3/m", "share_of_atoms": 0.75, "formation_energy_eV_per_atom": -3.232, "structure_is_from": "the Materials Project"}, {"formula": "La2O3", "space_group": "P-3m1", "share_of_atoms": 0.25, "formation_energy_eV_per_atom": -3.683, "structure_is_from": "the Materials Project"}], "energy_above_that_mixture_meV_per_atom": -31}, "structure": {"cell": {"a": 6.156, "c": 14.806}, "sites": [["Ba", "6c", 0, 0, 0.2525], ["La", "3a", 0, 0, 0], ["Ta", "3b", 0, 0, 0.5], ["O", "18f", 0.034, 0.4571, 0.2444]], "relaxed_in": "r²SCAN", "before_relaxation": {"source": "a calculated one from the Materials Project", "space_group": "R-3", "cell": {"a": 6.2, "c": 14.95}, "sites": [["Ba", "6c", 0, 0, 0.2523], ["La", "3a", 0, 0, 0], ["Ta", "3b", 0, 0, 0.5], ["O", "18f", 0.0324, 0.4588, 0.2444]]}}, "notes_on_the_results": {"notes": ["Another structure of this formula, one from the Materials Project in space group C2/m, lies 1 meV per atom below the crystal, which counts as a tie, and has nearly the same volume.", "The relaxed crystal is itself among the listed phases, one from the Materials Project, and the Materials Project or the COD lists a sample in its space group.", "No moments survive from a start with parallel spins.", "The band gap is indirect, from a point near k = (0.17, 0.37, 1.09) to Γ. The least direct gap lies at the zone-boundary point k = (0, 0.5, 1). Here k is in the reciprocal axes of the conventional cell."]}, "run_times": {"relaxation_and_ground_state": ["The learned potential PET-MAD, first guess at the structure, which DFT may not use (10 atoms): 11 s on 4 vCPUs (AMD EPYC).", "r²SCAN single point, 3 runs (10 atoms): from 3 s (50 k-points) to 8 s (6×6×6 k-mesh) on 4 vCPUs, summing to 18 s.", "r²SCAN relaxation (10 atoms, 4×4×4 k-mesh, 5 steps): 10 s on 4 vCPUs (AMD EPYC).", "r²SCAN single point with band energies, 3 runs (10 atoms, 4×4×4 k-mesh): from 4 s (bands at 15 k-points) to 11 s (bands at 81 k-points) on 4 vCPUs, summing to 23 s.", "r²SCAN+SOC single point with band energies (10 atoms, 50 k-points, bands at 10 k-points): 6 s on 16 vCPUs (AMD EPYC).", "Together these used 5.7 vCPU-minutes."]}}